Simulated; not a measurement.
{"material": "amorphous SiO₂/largely crystalline HfO₂ with an oxide layer of 50% Ti and 50% U", "family": "dipole layers between amorphous silica and largely crystalline hafnia", "design": {"dopant": "U", "codopant": "Ti", "share": 50}, "added_cations_1e14_per_cm2": {"Ti": 3.63, "U": 3.63}, "method": "Learned potentials made this structure. NEP89 quenched the two films, and PET-MAD relaxed them, and then, with every mass set to 25 u, melted the middle of the stack at 5000 K, held it at 3200 K for 4.5 ps, cooled it to 1400 K in 9 ps and then to 100 K, and relaxed it. r²SCAN at 500 eV (PAW, Γ point, dipole correction) then relaxed it for up to 12 steps, towards 0.12 eV/Å. Atoms tagged 0 stayed where the potentials put them, and those tagged 2 moved as one body. The undoped stacks' and crystalline oxides' values were calculated beforehand in the DFT code, with the same PAW files. A threshold shift is the vacuum step of a blank, which is the same stack with a layer of HfO₂, less this stack's.", "check_against_measurements": "This method missed its check: for six elements, differences between mean shifts were 0.32 V off, where 0.25 was allowed and predicting no change gives 0.44. That supports a large change's direction, and not its size. The other quantities are unchecked. Measured with Ti alone, in other stacks: about +0.25 V for 1 nm of its oxide (Maeng et al., Applied Physics Letters 96, 082905, 2010). No measured shift was compared for U.", "limits": "There is no silicon channel, gate metal or fixed charge, and the layer was put at the interface by hand. The potentials have no explicit long-range electrostatics. PET-MAD's energies favour large dipoles more than r²SCAN's do, so it probably exaggerates differences between layers. The slab's free faces can set its gap. The melt's height is fixed by an assumed volume for each oxide, which the added thickness mostly repeats.", "note": "This is one small glass. Its step scatters from glass to glass by 0.6 to 1.2 V, depending on the layer, so only the mean of many is a prediction. A state's shares are as the DFT code divides it among the atoms, and another division would give other shares.", "zero_of_the_shifts": "The blank only adds HfO₂ to HfO₂, which should shift nothing, yet its vacuum step lies 0.26 ± 0.05 V from that of the stack with no layer, for an unknown cause. So the zero of these shifts is unsure by about that much, and those from the blank were mostly more negative than the measured ones. This layer's mean shift is negative from the blank and positive from the stack with no layer, so the calculation doesn't show which way it moves a threshold.", "threshold_shift_of_all_cells_V": {"mean": -0.193, "standard_error": 0.068, "cells": 116, "mean_from_the_stack_with_no_layer": 0.072}, "r2SCAN": {"vacuum_step_hafnia_less_silica_eV": -2.763, "slab_gap_eV": 0.466, "highest_filled_state_shares": {"Si": 0.04, "O": 0.95, "Hf": 0.0, "U": 0.0, "Ti": 0.01}, "lowest_empty_state_shares": {"Si": 0.0, "O": 0.12, "Hf": 0.0, "U": 0.88, "Ti": 0.0}, "threshold_shift_V": 0.897, "largest_force_left_eV_per_angstrom": 1.04, "dopants": {"Ti": {"effective_coordination_number": 4.82, "oxygen_bond_angstrom": 1.919, "share_of_its_oxygens_on_Si": 0.25, "share_of_its_oxygens_on_Hf": 0.65}, "U": {"effective_coordination_number": 4.53, "oxygen_bond_angstrom": 2.029, "share_of_its_oxygens_on_Si": 0.28, "share_of_its_oxygens_on_Hf": 0.44}}, "Si_O_Si_bridges": 42, "oxygens_on_one_Si": 13, "O_O_bonds": 0}, "structure_from_the_learned_potentials": {"cell_angstrom": [10.5, 10.5, 30.0], "elements": "Si O O O O Si O Si O O O O O O O O Si O O O O Si Si O Si Si Si Si O O O O O O O O O Si O O O Si Si O O O Si O Si Si Si Si O O Si O O O O O O O Si Si O O Si Si O Si O O O O O O O Hf O O O O O O Hf Hf Hf Hf Hf Hf Hf O O Hf Hf Hf Hf Hf Hf Hf Hf Hf Hf O O O O O Hf O O O Hf O O Hf O O O O O O O O O O O O O Hf O O Hf O O O O O Hf O O O O O U O U O U Ti O O Ti O O O O O O O Ti O O O U O O Ti O O O O", "tags": "0000011001100101111111111000100010000001101111100111010010010100111111102211121211121211122221211111122122122111212211122212221222112222111221121111111111111111111111111111", "positions_angstrom": [[9.438, 1.567, 7.521], [3.667, 6.087, 7.68], [10.252, 8.343, 5.901], [7.912, 2.169, 7.674], [0.241, 3.894, 8.802], [1.75, 8.986, 13.321], [5.084, 2.659, 17.103], [0.986, 3.529, 7.429], [6.335, 0.138, 7.436], [7.419, 4.888, 10.617], [0.112, 1.036, 11.537], [3.45, 8.221, 9.204], [4.907, 9.695, 5.544], [0.222, 9.5, 13.519], [9.073, 8.654, 8.4], [4.332, 3.841, 14.16], [1.303, 6.873, 11.437], [8.06, 2.414, 10.941], [1.453, 5.917, 10.112], [5.876, 8.725, 12.835], [1.409, 0.19, 15.999], [6.725, 6.356, 10.68], [8.445, 3.932, 11.462], [5.033, 7.7, 17.31], [10.495, 5.178, 9.758], [6.342, 1.71, 7.791], [2.511, 9.424, 8.614], [1.383, 8.343, 6.104], [2.043, 7.774, 14.406], [2.467, 2.821, 7.551], [5.47, 8.047, 7.484], [5.261, 2.635, 6.975], [2.723, 10.206, 13.744], [9.355, 0.16, 6.74], [1.267, 4.969, 6.755], [10.402, 2.577, 6.665], [9.43, 6.233, 9.141], [3.481, 10.419, 5.956], [10.253, 1.352, 8.915], [1.694, 10.29, 9.698], [5.456, 6.509, 9.642], [2.72, 5.62, 6.434], [6.487, 10.191, 12.671], [9.936, 4.41, 11.094], [5.923, 1.993, 9.335], [6.244, 6.289, 12.246], [2.855, 6.416, 13.934], [7.583, 8.795, 6.155], [6.082, 9.27, 6.62], [6.512, 1.883, 10.827], [5.893, 7.256, 13.463], [9.26, 7.839, 9.894], [2.229, 6.995, 5.67], [9.749, 9.456, 10.45], [9.071, 9.065, 6.811], [2.196, 9.582, 5.385], [2.069, 5.942, 12.595], [1.453, 8.596, 7.71], [3.56, 4.339, 5.768], [7.72, 7.618, 10.477], [3.37, 10.364, 7.596], [8.32, 7.588, 17.169], [4.518, 7.212, 8.493], [3.714, 2.834, 6.454], [3.596, 3.8, 18.972], [3.759, 9.655, 16.121], [3.648, 8.545, 17.272], [2.855, 0.226, 15.288], [1.686, 0.909, 20.49], [0.15, 0.247, 10.079], [8.063, 10.231, 13.111], [3.457, 1.497, 5.524], [0.117, 9.948, 22.588], [3.621, 2.174, 22.796], [8.777, 3.562, 20.873], [9.899, 1.655, 14.464], [5.366, 0.859, 20.74], [7.12, 0.702, 24.177], [3.802, 9.216, 18.794], [7.116, 9.947, 22.59], [3.467, 6.745, 19.356], [5.4, 6.082, 20.768], [5.403, 3.553, 20.906], [5.368, 7.108, 24.608], [7.091, 4.911, 20.488], [3.619, 0.7, 24.176], [8.824, 2.279, 19.039], [7.122, 10.3, 20.502], [8.837, 7.602, 19.224], [1.868, 8.539, 23.073], [8.868, 3.292, 23.092], [8.866, 4.666, 24.562], [1.869, 1.852, 24.612], [10.097, 0.753, 16.443], [5.368, 8.538, 23.072], [0.026, 10.187, 20.374], [8.837, 3.426, 15.004], [5.4, 2.331, 19.226], [5.372, 7.637, 19.354], [3.576, 5.102, 20.55], [3.59, 10.316, 20.474], [7.117, 5.958, 24.187], [3.617, 5.959, 24.186], [5.246, 8.868, 20.968], [8.867, 7.107, 24.608], [5.366, 9.913, 24.54], [8.846, 9.85, 15.894], [1.866, 4.666, 24.561], [5.369, 3.29, 23.093], [1.948, 2.466, 17.398], [1.842, 4.979, 17.453], [1.979, 3.579, 20.945], [0.118, 5.958, 24.186], [7.06, 1.168, 18.917], [3.616, 4.698, 22.607], [0.119, 0.702, 24.176], [8.885, 0.888, 20.668], [10.133, 0.699, 18.507], [7.083, 3.731, 18.809], [0.117, 4.7, 22.606], [5.368, 4.666, 24.561], [7.118, 4.7, 22.606], [6.964, 6.302, 18.858], [0.118, 2.177, 22.797], [8.871, 9.911, 24.541], [1.867, 7.108, 24.606], [7.111, 8.825, 19.161], [3.618, 7.422, 22.791], [0.117, 7.421, 22.789], [8.868, 8.537, 23.073], [0.203, 3.279, 19.192], [8.83, 6.084, 20.601], [1.87, 3.29, 23.092], [8.869, 1.85, 24.614], [7.118, 7.421, 22.79], [7.12, 2.176, 22.798], [0.08, 4.46, 15.328], [2.553, 5.411, 15.17], [0.024, 4.857, 20.442], [5.371, 1.851, 24.615], [1.869, 9.913, 24.541], [1.906, 8.798, 20.818], [8.9, 8.826, 20.936], [3.613, 9.947, 22.588], [5.676, 2.585, 14.12], [2.178, 7.753, 17.378], [0.76, 6.054, 16.335], [9.03, 2.431, 16.918], [6.781, 5.451, 16.832], [2.016, 2.454, 19.393], [0.084, 6.272, 18.77], [6.433, 0.287, 11.172], [8.481, 8.155, 15.533], [6.862, 4.31, 15.173], [1.659, 6.08, 20.741], [8.397, 3.875, 13.095], [5.711, 2.704, 11.973], [5.498, 0.581, 13.6], [3.476, 1.724, 15.301], [7.287, 1.889, 14.77], [9.753, 0.432, 13.013], [3.592, 1.355, 19.108], [6.958, 7.252, 14.751], [4.889, 5.219, 16.813], [3.38, 3.522, 16.608], [10.232, 7.246, 11.3], [8.626, 5.107, 16.753], [1.667, 7.441, 19.406], [10.072, 7.193, 15.242], [2.016, 8.334, 11.854], [0.106, 8.672, 19.028], [4.418, 6.796, 13.949]]}, "structure_after_r2SCAN": {"cell_angstrom": [10.5, 10.5, 30.0], "elements": "Si O O O O Si O Si O O O O O O O O Si O O O O Si Si O Si Si Si Si O O O O O O O O O Si O O O Si Si O O O Si O Si Si Si Si O O Si O O O O O O O Si Si O O Si Si O Si O O O O O O O Hf O O O O O O Hf Hf Hf Hf Hf Hf Hf O O Hf Hf Hf Hf Hf Hf Hf Hf Hf Hf O O O O O Hf O O O Hf O O Hf O O O O O O O O O O O O O Hf O O Hf O O O O O Hf O O O O O U O U O U Ti O O Ti O O O O O O O Ti O O O U O O Ti O O O O", "tags": "0000011001100101111111111000100010000001101111100111010010010100111111102211121211121211122221211111122122122111212211122212221222112222111221121111111111111111111111111111", "positions_angstrom": [[9.438, 1.567, 7.521], [3.667, 6.087, 7.68], [10.252, 8.343, 5.901], [7.912, 2.169, 7.674], [0.241, 3.894, 8.802], [1.512, 9.103, 13.081], [4.622, 2.8, 16.628], [0.986, 3.529, 7.429], [6.335, 0.138, 7.436], [7.384, 4.9, 10.452], [0.108, 1.104, 11.52], [3.45, 8.221, 9.204], [4.907, 9.695, 5.544], [-0.036, 9.586, 13.32], [9.073, 8.654, 8.4], [4.107, 4.016, 14.123], [1.163, 6.924, 11.334], [8.043, 2.484, 11.062], [1.405, 5.984, 10.038], [5.459, 8.737, 12.519], [1.181, 0.307, 15.657], [6.669, 6.345, 10.593], [8.414, 4.058, 11.38], [4.468, 7.867, 16.923], [10.492, 5.183, 9.704], [6.342, 1.71, 7.791], [2.511, 9.424, 8.614], [1.383, 8.343, 6.104], [1.826, 7.962, 14.232], [2.467, 2.821, 7.551], [5.47, 8.047, 7.484], [5.261, 2.635, 6.975], [2.432, 10.392, 13.354], [9.355, 0.16, 6.74], [1.267, 4.969, 6.755], [10.402, 2.577, 6.665], [9.43, 6.233, 9.141], [3.481, 10.419, 5.956], [10.253, 1.352, 8.915], [1.64, 10.252, 9.704], [5.404, 6.456, 9.602], [2.72, 5.62, 6.434], [6.268, 10.108, 12.807], [9.934, 4.45, 11.056], [5.977, 1.891, 9.379], [6.135, 6.254, 12.132], [2.592, 6.563, 13.812], [7.583, 8.795, 6.155], [6.082, 9.27, 6.62], [6.513, 1.909, 10.889], [5.61, 7.293, 13.218], [9.172, 7.832, 9.855], [2.229, 6.995, 5.67], [9.571, 9.603, 10.519], [9.071, 9.065, 6.811], [2.196, 9.582, 5.385], [1.762, 5.997, 12.557], [1.453, 8.596, 7.71], [3.56, 4.339, 5.768], [7.636, 7.626, 10.42], [3.37, 10.364, 7.596], [7.846, 7.786, 16.7], [4.518, 7.212, 8.493], [3.714, 2.834, 6.454], [3.178, 4.172, 18.373], [3.497, 9.876, 15.712], [3.159, 8.811, 16.862], [2.581, 0.422, 14.885], [1.211, 1.224, 20.315], [0.117, 0.259, 10.064], [7.715, 9.746, 13.549], [3.457, 1.497, 5.524], [-0.454, 10.302, 22.124], [3.05, 2.528, 22.332], [8.216, 3.914, 20.446], [9.648, 1.677, 14.2], [4.809, 1.211, 20.252], [6.549, 1.056, 23.712], [3.31, 9.554, 18.349], [6.545, 10.302, 22.125], [2.917, 7.08, 18.959], [4.84, 6.397, 20.311], [4.838, 3.896, 20.427], [4.797, 7.463, 24.143], [6.548, 5.264, 20.032], [3.048, 1.054, 23.711], [8.307, 2.671, 18.634], [6.578, 10.634, 20.021], [8.287, 7.992, 18.746], [1.297, 8.893, 22.608], [8.298, 3.646, 22.628], [8.296, 5.02, 24.097], [1.298, 2.206, 24.148], [9.981, 1.019, 16.206], [4.797, 8.893, 22.608], [-0.451, 10.519, 19.997], [8.548, 3.588, 14.772], [4.841, 2.664, 18.774], [4.842, 7.942, 18.926], [3.017, 5.38, 20.048], [3.063, 10.661, 20.028], [6.546, 6.312, 23.722], [3.046, 6.313, 23.722], [4.717, 9.223, 20.516], [8.296, 7.462, 24.143], [4.796, 10.267, 24.075], [8.86, 9.954, 15.998], [1.295, 5.02, 24.097], [4.798, 3.644, 22.629], [1.376, 2.756, 16.84], [1.209, 5.261, 17.21], [1.434, 3.848, 20.405], [-0.453, 6.312, 23.721], [6.537, 1.54, 18.488], [3.045, 5.052, 22.143], [-0.452, 1.056, 23.711], [8.388, 1.211, 20.106], [10.264, 1.372, 18.316], [6.606, 4.085, 18.339], [-0.454, 5.054, 22.141], [4.797, 5.021, 24.096], [6.548, 5.054, 22.142], [6.472, 6.668, 18.447], [-0.453, 2.531, 22.332], [8.3, 10.265, 24.076], [1.296, 7.462, 24.141], [6.554, 9.193, 18.66], [3.047, 7.776, 22.326], [-0.454, 7.776, 22.324], [8.297, 8.891, 22.608], [-0.419, 3.809, 18.693], [8.28, 6.466, 20.149], [1.299, 3.645, 22.628], [8.298, 2.205, 24.15], [6.547, 7.775, 22.325], [6.549, 2.53, 22.334], [-0.135, 4.59, 14.984], [2.285, 5.628, 15.095], [-0.539, 5.281, 20.011], [4.8, 2.205, 24.15], [1.298, 10.267, 24.076], [1.358, 9.134, 20.364], [8.323, 9.2, 20.484], [3.042, 10.301, 22.123], [5.343, 2.592, 14.026], [1.657, 8.089, 17.011], [0.203, 6.25, 16.039], [8.619, 2.529, 16.595], [6.519, 5.846, 16.387], [1.198, 2.566, 18.951], [-0.443, 6.718, 18.353], [6.69, 0.375, 11.446], [8.214, 8.572, 15.047], [6.579, 4.294, 15.037], [1.124, 6.409, 20.306], [8.276, 4.258, 12.966], [5.527, 2.709, 11.907], [5.248, 0.518, 13.689], [3.085, 1.951, 14.862], [7.151, 2.035, 14.156], [9.478, 0.467, 12.749], [2.946, 1.731, 18.685], [6.621, 7.346, 14.52], [4.696, 5.375, 16.478], [2.931, 3.79, 16.237], [10.109, 7.336, 11.237], [8.416, 5.316, 16.369], [1.138, 7.806, 18.956], [9.652, 7.375, 14.811], [1.881, 8.374, 11.686], [-0.461, 9.12, 18.568], [4.156, 6.812, 13.711]]}, "run_times": ["melt and quench of 2 cells with the learned potential PET-MAD, 64 runs (172 atoms): 2,239 to 7,518 s each on 4 vCPUs (AMD EPYC, Intel Xeon).", "r²SCAN relaxation, 127 runs (172 atoms): 419 to 7,161 s each on 16 vCPUs (AMD EPYC, Intel Xeon).", "HSE06 single point, 3 runs (172 atoms): 728 to 854 s each on 16 vCPUs (AMD EPYC)."]}